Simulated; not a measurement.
{"formula": "ScUS3", "space_group": "Cmcm", "property": "phonon spectrum", "method": {"name": "harmonic phonons by finite displacements in r²SCAN", "program": "The DFT code for the forces and phonopy 4.13 for the interpolation, with our own scripts for the force constants and sums", "known_error": "In our tests of r²SCAN on magnetic insulators, mostly with a U, the highest optical frequency at Γ, without any longitudinal shift, was typically 1% from the measured one and at worst 35% (17 crystals), and the entropy, which lacks the spins' part, up to 22% too low (4)."}, "notes": ["The force constants are from frozen waves at 6 distinct wavevectors, on a superlattice that is at least 7 Å across.", "On a superlattice under 10 Å across the displacements may be off by 5% or more, since it has few of the long waves on which they rest.", "The sums over the modes are given whether or not the crystal survives to each temperature, and leave out anharmonicity, thermal expansion and the spins' part.", "An instability between the calculated wavevectors could be missed, as could a weak one to a uniform strain.", "The Debye temperature is that of a Debye spectrum with the same mean frequency, and can lie far from the usual one, which rests on the sound waves.", "The dispersion's lines are in the reciprocal axes of the conventional cell, and run from Γ up to the wave that doubles the primitive cell. A point with * is interpolated, which is least sure for the lowest branches, and can make a real mode imaginary. On a superlattice under 10 Å across, a low mode with * can be off by half or more, as one was in our test of HfVGe. Without the LO–TO splitting, its longitudinal modes may be too low at ζ = 0, and any interpolated point is less sure.", "Wavevectors q are in the reciprocal axes of the conventional cell. After ≡ comes the shortest equivalent one.", "The vibrations are calculated without spin–orbit coupling, which can shift them with such heavy atoms.", "The remaining notes are on the crystal's structure and ground state.", "A partly filled 5f shell has several states in r²SCAN, and a calculation can end in one that is up to 0.1 eV per atom above the lowest, with another gap and another ranking of the magnetic orders.", "The ground state's moments on uranium are the spins alone, without the orbital moments that spin–orbit coupling brings. The real moments on uranium, and their order, may be quite different, or they may vanish.", "r²SCAN puts the filled 5f levels of uranium too high and the empty ones too low, so the real gap may be much wider than r²SCAN's.", "The ground state's two gaps alone don't show whether spin–orbit coupling has inverted the bands.", "r²SCAN can choose the wrong magnetic order, or give one to a crystal that really has none."], "caution": "Some of these results are doubtful; see the notes after them.", "values": {"has_imaginary_modes": false, "highest_frequency_cm-1": 370, "optical_frequencies_at_gamma_cm-1": [69, 79, 79, 97, 106, 112, 146, 156, 173, 183, 197, 198, 204, 212, 243, 249, 250, 252, 255, 266, 278, 284, 284, 304, 318, 348, 355], "frequencies_at_zone_boundary_cm-1": {"q = (0, 0, 1/2)": [43, 43, 47, 47, 68, 68, 110, 110, 142, 142, 168, 168, 184, 184, 208, 208, 228, 228, 250, 250, 253, 253, 261, 261, 288, 288, 304, 304, 369, 369], "q = (1, 0, 0) ≡ (0, 1, 0)": [51, 52, 55, 57, 66, 79, 95, 112, 116, 147, 170, 170, 176, 193, 200, 208, 210, 232, 237, 250, 259, 263, 265, 285, 297, 298, 300, 329, 351, 355], "q = (1, 0, 1/2) ≡ (0, 1, 1/2)": [57, 57, 58, 58, 62, 62, 114, 114, 154, 154, 164, 164, 177, 177, 209, 209, 228, 228, 234, 234, 264, 264, 272, 272, 276, 276, 314, 314, 367, 367], "q = (1/2, 1/2, 0)": [58, 62, 75, 77, 105, 119, 128, 153, 162, 168, 168, 181, 188, 209, 213, 226, 232, 238, 249, 254, 264, 267, 270, 273, 284, 289, 299, 299, 349, 351], "q = (1/2, 1/2, 1/2)": [60, 60, 75, 75, 110, 110, 158, 158, 168, 168, 184, 184, 194, 194, 214, 214, 234, 234, 250, 250, 259, 259, 273, 273, 285, 285, 290, 290, 361, 361]}, "dispersion_cm-1": {"(ζ, 0, 0)": {"ζ = 0": [0, 0, 0, 69, 79, 79, 97, 106, 112, 146, 156, 173, 183, 197, 198, 204, 212, 243, 249, 250, 252, 255, 266, 278, 284, 284, 304, 318, 348, 355], "ζ = 1/2*": [56, 64, 74, 78, 111, 112, 128, 155, 160, 169, 169, 181, 187, 212, 213, 225, 233, 237, 248, 253, 264, 267, 272, 276, 282, 286, 297, 302, 349, 351], "ζ = 1": [51, 52, 55, 57, 66, 79, 95, 112, 116, 147, 170, 170, 176, 193, 200, 208, 210, 232, 237, 250, 259, 263, 265, 285, 297, 298, 300, 329, 351, 355]}, "(0, ζ, 0)": {"ζ = 0": [0, 0, 0, 69, 79, 79, 97, 106, 112, 146, 156, 173, 183, 197, 198, 204, 212, 243, 249, 250, 252, 255, 266, 278, 284, 284, 304, 318, 348, 355], "ζ = 1/2*": [30, 40, 59, 66, 68, 70, 96, 111, 112, 150, 154, 169, 190, 192, 198, 205, 212, 238, 242, 247, 260, 261, 267, 273, 287, 294, 311, 319, 349, 355], "ζ = 1": [51, 52, 55, 57, 66, 79, 95, 112, 116, 147, 170, 170, 176, 193, 200, 208, 210, 232, 237, 250, 259, 263, 265, 285, 297, 298, 300, 329, 351, 355]}, "(0, 0, ζ)": {"ζ = 0": [0, 0, 0, 69, 79, 79, 97, 106, 112, 146, 156, 173, 183, 197, 198, 204, 212, 243, 249, 250, 252, 255, 266, 278, 284, 284, 304, 318, 348, 355], "ζ = 1/4*": [22, 25, 40, 63, 68, 77, 107, 112, 116, 150, 153, 177, 186, 190, 205, 207, 211, 242, 249, 251, 251, 255, 264, 268, 284, 287, 302, 311, 361, 363], "ζ = 1/2": [43, 43, 47, 47, 68, 68, 110, 110, 142, 142, 168, 168, 184, 184, 208, 208, 228, 228, 250, 250, 253, 253, 261, 261, 288, 288, 304, 304, 369, 369]}}, "density_of_states": {"bin_width_cm-1": 20, "percent_of_modes": [0, 1, 5, 10, 2, 4, 2, 6, 9, 7, 6, 7, 9, 11, 10, 3, 0, 4, 3]}, "mean_frequency_cm-1": 202, "mean_frequency_by_element_cm-1": {"Sc": 211, "U": 85, "S": 238}, "debye_temperature_of_the_mean_frequency_K": 387, "widest_gap_cm-1": 16, "branch_groups": [{"branches": 28, "range_cm-1": [0, 329], "kinetic_energy_percent": {"S": 59, "U": 21, "Sc": 20}}, {"branches": 2, "range_cm-1": [345, 370], "kinetic_energy_percent": {"S": 78, "Sc": 21}}], "zero_point_energy_meV_per_atom": 37.5, "vibrational_free_energy_meV_per_atom": {"50 K": 37, "100 K": 34, "200 K": 18, "298 K": -8, "600 K": -131, "1000 K": -352}, "vibrational_entropy_J_per_K_mol_atoms": {"50 K": 2.9, "100 K": 9.2, "200 K": 21.2, "298 K": 29.9, "600 K": 46.5, "1000 K": 59.1}, "isochoric_heat_capacity_J_per_K_mol_atoms": {"50 K": 5.5, "100 K": 13.3, "200 K": 20.6, "298 K": 22.8, "600 K": 24.4, "1000 K": 24.7}, "isochoric_specific_heat_at_298_K_J_per_g_K": 0.301, "mean_on_site_force_constant_N_per_m": {"Sc": 131, "U": 129, "S": 115}, "rms_displacement_along_one_axis_at_298_K_Å": {"Sc": 0.081, "U": 0.082, "S": 0.083}, "rms_displacement_along_one_axis_at_0_K_Å": {"Sc": 0.045, "U": 0.032, "S": 0.05}, "rms_displacement_by_axis_at_298_K_Å": {"Sc": {"a": 0.083, "b": 0.081, "c": 0.077}, "U": {"a": 0.068, "b": 0.082, "c": 0.095}, "S": {"a": 0.079, "b": 0.084, "c": 0.086}}}, "structure": {"cell": {"a": 3.76, "b": 12.221, "c": 9.224}, "sites": [["Sc", "4a", 0, 0, 0], ["U", "4c", 0, 0.2526, 0.25], ["S", "4c", 0, 0.9192, 0.25], ["S", "8f", 0, 0.3596, 0.5605]], "relaxed_in": "r²SCAN", "starting_structure": "a calculated one from the Materials Project"}, "ground_state": {"method": "r²SCAN", "program": "dft", "energy_above_hull_meV_per_atom": 0, "magnetic_order": "antiferromagnetic"}, "notes_on_the_results": {"notes": ["With so small a gap the electrons are smeared by 0.15 eV, as a metal's are, which can put some of them across it.", "The band gap in r²SCAN is too small for Born charges, so the LO–TO splitting is left out near Γ, and the top of each band of modes may be too low. So may the highest frequency, and any gap between the bands may be too wide or not be real.", "The zone's boundary is listed only where a wave doubles the cell. The softest mode there has 75% of its kinetic energy on U and 17% on S, and moves the atoms mostly along b. U moves furthest.", "The forces are those of its calculated antiferromagnetic order at 0 K."]}, "run_times": {"this_property": ["r²SCAN single point, 47 runs (spin-polarised): from 55 s (20 atoms, 160 k-points) to 23 min (40 atoms, 80 k-points) on 16 vCPUs (AMD EPYC), summing to 6.8 h.", "phonopy, phonon spectrum and thermal properties from given force constants (10 atoms): 1 s on 4 vCPUs (AMD EPYC).", "phonopy, phonon density of states from given force constants (10 atoms): 1 s on 4 vCPUs (AMD EPYC).", "phonopy, phonon dispersion from given force constants (10 atoms): 1 s on 4 vCPUs (AMD EPYC).", "Together these used 110 vCPU-hours."]}}